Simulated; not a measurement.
{"formula": "HfTiPd2Cu2In2", "space_group": "P-4m2", "property": "orbital make-up of the electronic states", "method": {"name": "r²SCAN, with Löwdin's projections of the states", "program": "our DFT code", "known_error": "In our tests on 61 crystals, our DFT code and VASP agreed within 0.05 eV on a centre and 1 point on a share nine times in ten, but another choice of orbitals often changes a share by 10 to 60% of itself, and typically moves a centre by 0.1 eV, or by 0.3 for an early metal's d and 0.7 for a metal's p."}, "notes": ["Our DFT code projects the states on free atoms' orbitals, made orthogonal by Löwdin's method, and our own script averages over energy, so counts and shares are approximate.", "A shell's centre is the mean energy of the middle 80% of its filled states, over all its element's atoms, and its marks are the means around their 10% and 90% points. Its count includes its share of the bonds, so a formally empty shell has one too.", "Energies are from the Fermi level, and states are counted down to −12 eV, or −17 for Hf 5d, Ti 3d, In 5s and In 5p. A shell may have gaps between its marks, so its centre is a mean and needn't be a level. Weight in a distant band can pull a mark far out, and the centre too.", "Densities of states are of both spins, and are converged to about 5%, except beside narrow peaks and in dips. Those at the Fermi level are averaged over about 0.1 eV, so beside a steep edge they take in its tail.", "The rest of the states lies in shells that aren't named, such as most elements' outer s, or in no orbital, as between the atoms. Most metals' empty p shells aren't projected on, so their neighbours' counts and shares take in part of that weight.", "These states are calculated without spin–orbit coupling, which would split Hf 5d and In 5p."], "structure": {"cell": {"a": 4.502, "c": 6.425}, "sites": [["Hf", "1a", 0, 0, 0], ["Ti", "1c", 0.5, 0.5, 0.5], ["Pd", "2g", 0, 0.5, 0.2564], ["Cu", "2g", 0, 0.5, 0.7398], ["In", "1b", 0.5, 0.5, 0], ["In", "1d", 0, 0, 0.5]], "relaxed_in": "r²SCAN", "starting_structure": "a calculated one from the Open Quantum Materials Database"}, "values": {"filled_shells": {"Hf 5d": {"electrons_per_atom": 3.1, "centre_eV": -2.64, "lower_mark_eV": -5.9, "upper_mark_eV": -0.3}, "Ti 3d": {"electrons_per_atom": 2.9, "centre_eV": -1.78, "lower_mark_eV": -4.7, "upper_mark_eV": -0.2}, "Pd 4d": {"electrons_per_atom": 9.2, "centre_eV": -3.71, "lower_mark_eV": -4.9, "upper_mark_eV": -2.2}, "Cu 3d": {"electrons_per_atom": 9.7, "centre_eV": -3.3, "lower_mark_eV": -4.1, "upper_mark_eV": -2.4}, "In 5s": {"electrons_per_atom": 1.1, "centre_eV": -6.62, "lower_mark_eV": -8.5, "upper_mark_eV": -2.2}, "In 5p": {"electrons_per_atom": 2.7, "centre_eV": -3.17, "lower_mark_eV": -6.0, "upper_mark_eV": -0.6}}, "states_at_the_fermi_level_per_eV_per_atom": 0.42, "mean_states_per_eV_per_atom_in_ranges_from_the_fermi_level": {"−1.5 to 0 eV": 0.58, "−0.3 to 0 eV": 0.59, "0 to 0.3 eV": 0.29, "0 to 1.5 eV": 0.62}, "shares_at_the_fermi_level_percent": {"Ti 3d": 36, "Hf 5d": 23, "In 5p": 14, "Pd 4d": 10, "Cu 3d": 8, "In 5s": 1, "the rest": 8}, "states_at_the_fermi_level_per_eV_per_atom_of_its_element": {"Hf 5d": 0.79, "Ti 3d": 1.22, "Pd 4d": 0.16, "Cu 3d": 0.14, "In 5s": 0.014, "In 5p": 0.23}}, "ground_state": {"method": "r²SCAN", "program": "our DFT code", "energy_above_hull_meV_per_atom": 21, "magnetic_order": "none"}, "notes_on_the_results": {"notes": ["Within 1.5 eV of the Fermi level the density of states, per eV and atom and averaged over about 0.1 eV, is highest (1.24) at +1.35 eV. Within 1.5 eV of the Fermi level it is lowest (0.21) at +0.30 eV."]}, "run_times": {"this_property": ["Our DFT code, r²SCAN single point with density of states (8 atoms, 384 k-points, 2,250-point k-mesh for the density of states): 27 s on 16 vCPUs (AMD EPYC)."]}}